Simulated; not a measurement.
{"formula": "MgSe2", "space_group": "Pa-3", "property": "self-trapping of a carrier as a small polaron", "of": {"carrier": "hole"}, "method": {"name": "r²SCAN supercell at one k-point, searched from several distortions in PBEsol, with the carrier's self-interaction avoided by taking its energy from an orbital of the distorted, neutral cell and its forces from a run with a twentieth of it", "program": "VASP 6.6.1, with our DFT code for the permittivities", "known_error": "In 34 cases in oxides and halides, of which only three were free holes, it agreed with measurement on whether a carrier traps itself."}, "notes": ["A starting distortion around a single atom was calculated for Se, and for no other element.", "The remaining notes are on the crystal's structure and ground state.", "The gap in r²SCAN is typically 20 to 30% too narrow, by our tests."], "values": {"trapping_energy_eV": 0.0}, "structure": {"cell": {"a": 6.473}, "sites": [["Mg", "4a", 0, 0, 0], ["Se", "8c", 0.394, 0.394, 0.394]], "relaxed_in": "r²SCAN", "starting_structure": "a calculated one from the Materials Project"}, "ground_state": {"method": "r²SCAN", "program": "our DFT code", "energy_above_hull_meV_per_atom": 0, "magnetic_order": "none"}, "notes_on_the_results": {"notes": ["The supercell has 48 atoms, and its images lie 11.2 Å apart. In that cell, at one mean-value k-point, away from Γ, VASP relaxed four starting distortions with PBEsol, in which none bound the hole, and then the likeliest of them with r²SCAN. In r²SCAN, at that k-point, the undistorted cell's highest filled orbital is 97% on Se, counting only what lies within spheres about the atoms.", "No self-trapped hole was found. From the likeliest starting structure it spread too far to count as localised in both functionals, even when the forces that it exerts on the atoms were artificially increased. So the trapping energy is given as 0. A large polaron, wider than the cell, isn't ruled out."]}, "run_times": {"this_property": ["Our DFT code, r²SCAN single point (12 atoms, 32 k-points): 5 s on 4 vCPUs (AMD EPYC).", "Our DFT code, r²SCAN DFPT Γ-point phonons, permittivity and Born charges with their ground state (12 atoms, 54 k-points, further k-points of its own for the field's response): 22 s on 16 vCPUs (AMD EPYC).", "pydefect, finite-size charge corrections: 2 s on 4 vCPUs (AMD EPYC)."]}}